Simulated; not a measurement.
{"formula": "RuO4", "space_group": "C2/c", "property": "core-level shift in X-ray photoemission", "of": {"line": "O 1s", "reference": "IrO₂, in space group 136"}, "method": {"name": "r²SCAN without spin–orbit coupling, with a core electron taken out of one atom in a supercell of 40 atoms, and the valence electrons relaxed (ΔSCF). Our own script subtracts the reference crystal's result", "program": "VASP 6.6.1, with our DFT code and pydefect 0.10.1 for a charged supercell's images", "known_error": "In our tests on 16 lines of oxides with a gap, 11 shifts were 0.4 to 1.5 eV above the measured ones, by 1.1 on average, and the others, which were Ti's and those of the narrow-gap Bi₂O₂Se, were up to 0.8 below them."}, "notes": ["The hole leaves the supercell charged. The screening part includes a correction of +0.76 eV for its periodic images, with the electrons' permittivity of 3.2 to 3.4 that our DFT code gives in r²SCAN.", "Counted from the valence band's top, as the known error's measurements of such crystals are too, a shift tells as much of that top as of the atom's charge. Counted from the Fermi level, as most spectra are, the line would lie higher by up to that top's real distance from the conduction band. The top is r²SCAN's, whose error differs between kinds of state, so a small shift between two crystals with unlike tops may be the functional's.", "The sites of O are numbered as the structure lists them, and a value without a site is the mean over its atoms.", "A positive shift is a higher binding energy than the reference's. The initial-state part is from the level's depth in the ground state, and the screening part is positive where the hole is screened less well than in the reference. Satellites, vibrations and surfaces are left out.", "The level's depth is from the crystal's own cell, and the screening part from two runs of the supercell with the same settings, with the hole and without. There the hole's atom is a species of its own, and the others may have softer PAW files.", "The reference was calculated at its measured structure.", "The remaining notes are on the crystal's structure and ground state.", "In a crystal of molecules, the gap in r²SCAN+rVV10 was typically 35 to 45% narrower than by G₀W₀ in our tests."], "structure": {"cell": {"a": 9.104, "b": 4.285, "c": 8.239, "beta": 116.61}, "sites": [["Ru", "4e", 0, 0.2444, 0.25], ["O", "8f", 0.1188, 0.0171, 0.4272], ["O", "8f", 0.1197, 0.4715, 0.1918]], "relaxed_in": "r²SCAN+rVV10", "starting_structure": "a calculated one from the Materials Project"}, "values": {"binding_energy_from_the_valence_band_top_eV": 528.49, "binding_energy_shift_eV": -1.51, "initial_state_part_eV": -2.62, "screening_part_eV": 1.11, "binding_energy_from_the_valence_band_top_by_site_eV": {"O1": 528.5, "O2": 528.49}, "binding_energy_shift_by_site_eV": {"O1": -1.5, "O2": -1.51}, "initial_state_part_by_site_eV": {"O1": -2.62, "O2": -2.62}, "screening_part_by_site_eV": {"O1": 1.12, "O2": 1.11}, "counted_from": "the valence band's top", "reference_counted_from": "the Fermi level"}, "ground_state": {"method": "r²SCAN+rVV10", "program": "our DFT code", "energy_above_hull_meV_per_atom": 89, "magnetic_order": "none"}, "run_times": {"this_property": ["Our DFT code, r²SCAN DFPT permittivity and Born charges with their ground state (10 atoms, 128 k-points, further k-points of its own for the field's response): 10 s on 16 vCPUs (AMD EPYC).", "pydefect, image-charge correction: 2 s on 4 vCPUs (AMD EPYC).", "Its runs, timed or not, include those on its reference."]}}